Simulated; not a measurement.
{"formula": "BiVO4", "space_group": "I4_1/a", "property": "point defect", "of": {"defect": "Mo on V's site"}, "method": {"name": "r²SCAN supercell at one k-point, searched from several starting structures in PBEsol, relaxed in VASP, given its energies by single points in our DFT code, corrected for its size, and set against HSE06's band edges", "program": "VASP 6.6.1 for the supercells' structures, with our DFT code for their energies, our DFT code for the band edges and the permittivity, and pydefect 0.10.1 for the correction", "known_error": "Twenty donors' levels were 0.15 eV from measured ones on average, but the seven deeper than 0.1 eV were 0.4 off and the worst 1.4; formation energies were 0.5 eV off for Schottky and Frenkel pairs, nearly all in halides, and a like calculation of neutral oxygen vacancies was 0.8 eV off. All those tests but the oxygen vacancies' had VASP's energies for the supercells, and not our DFT code's. The cells weren't relaxed again in our DFT code, which would usually change the energies only slightly."}, "notes": ["Charges from +1 to −1 were calculated, in a supercell of 60 atoms whose images lie 10.0 Å apart. There, at one mean-value k-point, away from Γ, VASP relaxed seven defect structures with PBEsol, and then, with r²SCAN, the best at each charge that the defect held. A relaxation stops, often at its first step in the second functional, once it is predicted to gain under 4 meV more in the first or 8 meV in the second, and that gain is counted. One that runs out of steps may have up to 50 meV left. The size correction (after Kumagai and Oba) uses a static permittivity of 67 to 90 by axis.", "Only the nearest neighbours are listed, so longer bonds may be left out. In such a compound of Bi and V, HSE06's gap may be too wide as well as too narrow, and the levels' depths err with it. The edges' error also passes into the formation energies of charged states, and of those with a shallow or localised carrier.", "The remaining notes are on the crystal's structure and ground state.", "With spin–orbit coupling a gap in r²SCAN is usually too narrow, so it needn't be nearer the real one than the gap without."], "caution": "Some of these results are doubtful; see the notes after them.", "values": {"host_band_gap_eV": 3.29, "stable_charges": [1], "further_charges_may_be_stable": true, "transition_levels": [], "formation_energy_with_fermi_level_at_valence_band_top_eV": {"+1": -2.39}, "formation_energy_with_fermi_level_in_mid_gap_eV": -0.75, "growth_for_these_energies": {"favours_the_defect": "most", "chemical_potentials_from_elements_at_0_K_eV": {"Mo": -2.08, "V": -3.76}, "in_equilibrium_with": ["solid MoO₂ from the Materials Project", "solid Bi₂MoO₆ from the Materials Project"]}}, "structure": {"origin_choice": 2, "cell": {"a": 5.121, "c": 11.621}, "sites": [["Bi", "4a", 0, 0.25, 0.125], ["V", "4b", 0, 0.25, 0.625], ["O", "16f", 0.1391, 0.0011, 0.7037]], "relaxed_in": "r²SCAN", "starting_structure": "a measured one from the Crystallography Open Database"}, "ground_state": {"method": "r²SCAN", "program": "our DFT code", "energy_above_hull_meV_per_atom": 0, "magnetic_order": "none"}, "notes_on_the_results": {"notes": ["Aligned by the mean electrostatic potential, HSE06's valence-band top lies 0.46 eV below r²SCAN's, and its conduction-band bottom 0.42 eV above r²SCAN's, whose gap is 2.41 eV with the supercell's settings. These values leave out spin–orbit coupling, which narrows the ground state's gap by 0.14 eV. Unless it is said below, a deep level stays put while those edges move, so its depth changes by that edge's shift.", "The formation energies and levels are from single points in our DFT code with r²SCAN, at the same k-point, on the structures that VASP relaxed: the perfect cell's and the defect's at a charge of +1, and also as the trapped electron distorts it. The elements' energies are our DFT code's too, as the chemical potentials are. The structures, the spins, the orbitals that decide which states count and the relaxation that follows a capture are VASP's. So are r²SCAN's own gap and band edges above, and the energy by which the perfect crystal traps a carrier, which therefore compares only roughly with the energies here.", "It isn't known whether the defect can turn negative.", "At a charge of +1, it has 4 O at 1.77 Å, where V had 4 O at 1.72 Å. At a charge of 0 the defect has the localised electron. 71% of its orbital is on one V. The V's 4 bonds to O, of 1.73 Å, lengthen by 0.06 Å.", "The following capture's numbers are only for information, and aren't settled, since the energy of one of its two charges isn't. At a charge of 0 the defect can capture a hole from the valence-band top, which frees 2.79 eV. The atoms then move, by 2.3 amu^½ Å in mass-weighted distance, and give 0.67 eV to phonons, so the emission peaks at 2.11 eV. Of that relaxation, 0.26 eV is the correction for the cell's size, mostly for the ions' polarisation beyond it. The motion and its forces are only those within the cell. By the forces that set off that motion, the phonons' mean energy is 77 meV, and so the Huang–Rhys factor is 8.7. That makes the band 0.54 eV wide at half its height in the cold, and 0.56 eV at 300 K. The two states' parabolas cross 1.7 eV up, which is the classical barrier to capture without light. Any error in HSE06's gap passes into these energies.", "Where Mo has a partly filled d or f shell, its levels are less sure, since r²SCAN misplaces such a shell. At a charge of −1 the extra electrons spread widely from each of the search's usual starting structures that settled in PBEsol, whose conduction band lies too low. So three distorted starting structures were relaxed again at a k-point where that band lies 0.13 eV higher. None gave a settled structure with those electrons localised in the gap. A DX centre isn't ruled out.", "An electron traps itself beside it by 0.54 eV, and in the perfect crystal by 0.42 eV, both by VASP, so the defect hardly binds it, and the energy and levels at a charge of 0 aren't counted.", "These numbers aren't settled, and are only for information. With the Fermi level at the valence-band top, the formation energy came out at 0.40 eV at a charge of 0. A localised carrier's energy is from an orbital of the distorted cell without it, and moves with its band edge from r²SCAN to HSE06. Counted from the valence-band top, the runs put the level (+1/0) at 2.79 eV.", "O₂ is taken as no richer than at 1000 K and 1 bar, and all else is at 0 K. With the Fermi level less than 2.39 eV above the valence-band top its energy is below zero, so it would form until it had pushed the Fermi level back.", "The remaining notes are on the crystal's structure and ground state.", "The crystal's relaxation began in space group C2/c with 12 atoms in the primitive cell, and ended within 0.03 Å of the higher symmetry of space group I4_1/a.", "Without spin–orbit coupling, a wide gap in r²SCAN of an oxide of Bi is typically within about 10% of the measured edge of absorption."]}, "run_times": {"this_property": ["Our DFT code, r²SCAN single point, 4 runs: from 6 s (12 atoms, 75 k-points) to 55 s (60 atoms, 1 k-point) on 4 vCPUs, summing to 2.4 min.", "Our DFT code, HSE06 single point with band energies (12 atoms, 75 k-points, bands at 5 k-points): 73 s on 16 vCPUs (AMD EPYC).", "Our DFT code, r²SCAN single point with band energies, 2 runs (12 atoms, 128 k-points): 7 s (bands at 4 k-points) and 25 s (bands at 15 k-points) on 4 vCPUs.", "Our DFT code, r²SCAN DFPT Γ-point phonons, permittivity and Born charges with their ground state (12 atoms, 128 k-points, further k-points of its own for the field's response): 29 s on 16 vCPUs (AMD EPYC).", "Our DFT code, r²SCAN DFPT Γ-point phonons with their ground state (12 atoms, 432 k-points): 52 s on 16 vCPUs (Intel Xeon).", "pydefect, finite-size charge corrections, 16 runs: 2 to 3 s each on 4 vCPUs, summing to 33 s.", "Its runs, timed or not, include those on the perfect crystal, and any on an element, but not those behind its hull of competing phases."]}}